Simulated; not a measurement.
{"series": "SiBr(CH3)3*, on the clean faces of conductors", "what_changes": "the face", "about": "These values are gathered from the members' own records, and the series may have further members that aren't given here. A pair of members is compared in the methods that have both. The methods disagree on it if two put it in opposite orders, each by more than any stated margin, and it's otherwise too close to tell if one is within that margin. Signs are counted likewise. A percentage is null where the mean size is within the margin. Agreement between methods doesn't show that they're right.", "quantities": [{"quantity": "the energy of SiBr(CH3)3(g) → SiBr(CH3)3*, in eV", "methods_and_checks": ["Plane-wave PAW DFT. rev-vdW-DF2 made the structures and vibrations, from starts that learned potentials proposed, and r²SCAN+rVV10, optB88-vdW and RPBE are single points on those structures. optB88-vdW is close kin to rev-vdW-DF2, so their agreement shows little, and RPBE has no dispersion, so it binds large fragments too weakly. A star marks what is adsorbed. Each fragment is alone in its cell on a clean face, where a film that grows is crowded and rough. Energies are electronic, with no zero-point energy unless they say so. Against 9 binding energies of H, O and small molecules on Ru, Rh and Ir, derived from measurements, the mean absolute error was 0.33 eV (29% of the mean size) in rev-vdW-DF2, 0.49 (43%) in r²SCAN+rVV10, 0.33 (29%) in optB88-vdW and 0.29 (25%) in RPBE. In rev-vdW-DF2, all of them were too strong. RPBE's error is mostly that of NH₃ and two alkanes, which it binds too weakly or not at all. In rev-vdW-DF2, 7 differences between them of over 0.2 eV (0.61 on average) were 25% off, and 100% had the right sign. So rev-vdW-DF2 missed our pass mark (0.2 eV and 25%, with differences under 50% off and 85% right in sign). Trends between faces are barely tested. No measured case had a halogen, a precursor or a large ligand, or was on Mo or a compound."], "members": [{"member": "Mo(110)", "rev-vdW-DF2": -0.83, "r²SCAN+rVV10": -0.94, "optB88-vdW": -0.88, "RPBE": 0.15}, {"member": "W(110)", "rev-vdW-DF2": -0.77, "r²SCAN+rVV10": -0.89, "optB88-vdW": -0.84, "RPBE": 0.1}], "agreement": {"margin": 0.05, "all methods but RPBE": {"on_each_member's_sign": {"agree": 2, "disagree": 0}, "on_each_pair's_order": {"agree": 0, "disagree": 0, "too_close_to_tell": 1}}, "all methods": {"on_each_member's_sign": {"agree": 0, "disagree": 2}, "on_each_pair's_order": {"agree": 0, "disagree": 0, "too_close_to_tell": 1}}, "r²SCAN+rVV10 against rev-vdW-DF2": {"on_each_member's_sign": {"agree": 2, "disagree": 0}, "on_each_pair's_order": {"agree": 0, "disagree": 0, "too_close_to_tell": 1}, "mean_difference": -0.115, "mean_absolute_difference_as_percent_of_the_mean_size": 14.4, "mean_absolute_difference_in_changes_between_members_as_percent_of_their_mean_size": 16.7}, "optB88-vdW against rev-vdW-DF2": {"on_each_member's_sign": {"agree": 2, "disagree": 0}, "on_each_pair's_order": {"agree": 0, "disagree": 0, "too_close_to_tell": 1}, "mean_difference": -0.06, "mean_absolute_difference_as_percent_of_the_mean_size": 7.5, "mean_absolute_difference_in_changes_between_members_as_percent_of_their_mean_size": 33.3}, "RPBE against rev-vdW-DF2": {"on_each_member's_sign": {"agree": 0, "disagree": 2}, "on_each_pair's_order": {"agree": 0, "disagree": 0, "too_close_to_tell": 1}, "mean_difference": 0.925, "mean_absolute_difference_as_percent_of_the_mean_size": 115.6, "mean_absolute_difference_in_changes_between_members_as_percent_of_their_mean_size": 183.3}}}]}